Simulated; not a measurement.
{"property": "how strain changes a hop's barrier", "host": "zinc-blende GaP", "formula": "GaP", "defect": "an interstitial Cu", "symbol": "Cu_i", "method": "Plane-wave PAW DFT, in a supercell of 256 sites with one k-point away from Γ, Gaussian smearing of 0.01 eV and no symmetry, at 0 K and without vibrations, dispersion or spin–orbit coupling. The starts are the lowest form and the highest saddle of the lowest path for long-range travel that a search with elastic bands had found in r²SCAN, without strain and with an older build. r²SCAN relaxed the atoms to 0.005 eV/Å without strain, and to 0.01 at each strain of the series. The saddle, to twice those forces, came from a minimum-mode search that tested its curvature and order once but not its ends, and was mostly followed by relaxations across that mode and our own Newton steps along it. HSE06 and PBEsol each moved the atoms again, without strain. Each method has its own lattice and elastic constants, and its cutoff's middle is 450 eV in r²SCAN, 390 eV in HSE06 and 390 eV in PBEsol. Each relaxed cell was searched for lower electronic states. A strained one starts from the unstrained structure and magnetic order, so another form may come lower under strain. Dipoles come from the stress less the perfect supercell's, averaged over the defect's own symmetry. Charged formation energies have Kumagai and Oba's correction, with r²SCAN's static permittivity and its slope in the strain. Their dipoles take the band edge's own slope, in place of the program's estimated offset. A barrier is a plain difference of energies.", "known_error": "This kind missed its check against measurements. The main methods missed five measured migration volumes, all small, by 93% of their mean size on average. Only one was in a host with a gap, germanium, where r²SCAN has the right sign but over twice the size. No saddle's anisotropy was checked. A migration volume can depend on the supercell's size, mostly in oxides and Ge. In r²SCAN a larger supercell changed 13 of 77 migration volumes by over 10% and 0.5 Å³, with a median of 19% among those. Ten of them were among the 32 in oxides, and two among the five in Ge.", "definitions": "Strain and stress are positive in tension. The conventional cell's a lies along x and its b in the plane of x and y, and tensors are listed as xx, yy, zz, yz, xz and xy. The elastic dipole is minus the formation energy's slope in the strain, with the atoms' chemical potentials fixed. The relaxation volume is that energy's slope in the pressure, where 1 Å³ is 6.24 meV/GPa. It's the crystal's change of volume at a fixed number of sites. An atom's listed neighbours are only its nearest, and may leave out bonds that are over about a tenth longer. A charged defect's values depend on where its electrons go, and have the Fermi level tied to the valence band's top unless they name the conduction band. Where a strain splits either edge, dipoles and slopes take its mean. The barrier is the saddle's energy over the lowest form's, which needn't lie beside it, and leaves out the defect's formation. The migration dipole is the saddle's less the mean over the lowest form's orientations, and a positive migration volume means that pressure raises the barrier. Under biaxial strain the crystal is a film on the named plane with a free face, and under uniaxial stress a bar along the named direction with free sides, both by linear elasticity. Slopes are for the printed orientation under each equivalent plane or direction. The series takes at each sign the one that lowers the energy most, as if the defect could turn, and does so for the form and the saddle separately, so it gives the easiest copy of this hop, which needn't be enough for long-range travel. The barrier's slopes hold only while a strain splits the lowest form's orientations by less than kT.", "notes": ["This charge needn't be the stable one at a given Fermi level."], "host_crystal": {"space_group": "F-43m", "a_b_c_Å": {"r²SCAN": [5.452, 5.452, 5.452], "HSE06": [5.465, 5.465, 5.465], "PBEsol": [5.438, 5.438, 5.438]}, "volume_per_atom_Å3": {"r²SCAN": 20.26, "HSE06": 20.4, "PBEsol": 20.1}, "bulk_modulus_GPa": {"r²SCAN": 88, "HSE06": 88, "PBEsol": 85}, "elastic_constants_in_r²SCAN_GPa": {"C11": 142, "C12": 61, "C44": 73}, "band_gap_eV": {"r²SCAN": 1.85, "HSE06": 2.27, "PBEsol": 1.46}, "gap_under_pressure_meV_per_GPa": {"r²SCAN": -19.1, "HSE06": -20.1, "PBEsol": -21.1}}, "lowest_form": {"charge": 1, "net_spin_μB": 0, "structure_in_r²SCAN": {"point_group_within_0.04_Å": "-43m", "in_words": "One Cu lies between the sites, with 4 P at 2.39 Å and 6 Ga at 2.79 Å.", "nearest_atoms_Å": ["Cu 0.00 0.00 0.00", "P -1.38 -1.38 1.38", "P 1.38 1.38 1.38", "P 1.38 -1.38 -1.38", "P -1.38 1.38 -1.38", "Ga 0.00 0.00 2.79", "Ga 0.00 0.00 -2.79", "Ga 0.00 -2.79 0.00", "Ga 2.79 0.00 0.00", "Ga -2.79 0.00 0.00", "Ga 0.00 2.79 0.00"]}, "Bader_charges_and_volumes_in_r²SCAN": "Cu +0.35 e and 12.3 Å³; the perfect host's Ga +0.92 e and 14.7 Å³; the perfect host's P -0.92 e and 25.8 Å³", "elastic_dipole_eV": {"r²SCAN": [4.9, 4.9, 4.9, 0.0, 0.0, 0.0], "HSE06": [5.1, 5.1, 5.1, 0.0, 0.0, 0.0], "PBEsol": [4.6, 4.6, 4.6, 0.0, 0.0, 0.0]}, "relaxation_volume_Å3": {"r²SCAN": 8.9, "HSE06": 9.3, "PBEsol": 8.7}, "relaxation_volume_with_the_Fermi_level_at_the_conduction_band_Å3": {"r²SCAN": 5.9, "HSE06": 6.0, "PBEsol": 5.3}}, "saddle": {"charge": 1, "net_spin_μB": 0, "structure_in_r²SCAN": {"point_group_within_0.04_Å": "mm2", "in_words": "One Cu lies between the sites, with 4 Ga at 2.45 to 2.53 Å and 6 P at 2.61 to 2.85 Å.", "nearest_atoms_Å": ["Cu 0.00 0.00 0.00", "Ga 1.33 1.46 -1.46", "Ga 1.33 -1.46 1.46", "Ga -1.54 -1.42 -1.42", "Ga -1.54 1.42 1.42", "P 2.61 0.00 0.00", "P -0.11 0.01 -2.73", "P -0.11 -2.73 0.01", "P -0.11 2.73 -0.01", "P -0.11 -0.01 2.73", "P -2.85 0.00 0.00"]}, "Bader_charges_and_volumes_in_r²SCAN": "Cu +0.37 e and 12.1 Å³", "elastic_dipole_eV": {"r²SCAN": [4.6, 4.6, 4.6, -0.5, 0.0, 0.0], "HSE06": [4.6, 4.6, 4.6, 0.0, 0.0, 0.0], "PBEsol": [4.3, 4.2, 4.2, -0.4, 0.0, 0.0]}, "relaxation_volume_Å3": {"r²SCAN": 8.4, "HSE06": 8.5, "PBEsol": 8.0}, "relaxation_volume_with_the_Fermi_level_at_the_conduction_band_Å3": {"r²SCAN": 5.3, "HSE06": 5.3, "PBEsol": 4.6}}, "hop": {"largest_moves_between_its_ends": "Cu by (0.0, -2.7, -2.7) Å", "barrier_eV": {"r²SCAN": 0.48, "HSE06": 0.45, "PBEsol": 0.47}, "migration_dipole_eV": {"r²SCAN": [-0.3, -0.3, -0.3, -0.5, 0.0, 0.0], "HSE06": [-0.4, -0.4, -0.4, 0.0, 0.0, 0.0], "PBEsol": [-0.3, -0.4, -0.4, -0.4, 0.0, 0.0]}, "migration_volume_Å3": {"r²SCAN": -0.5, "HSE06": -0.8, "PBEsol": -0.7}, "slopes_of_the_barrier": {"meV_per_%_of_biaxial_strain": {"(0 0 1), (0 1 0), (1 0 0)": {"r²SCAN": 3, "HSE06": 5, "PBEsol": 4}}, "meV_per_%_of_strain_under_uniaxial_stress": {"[1 1 0], [1 -1 0], [1 0 -1], [1 0 1]": {"r²SCAN": 1, "HSE06": 2, "PBEsol": 2}, "[0 1 1]": {"r²SCAN": 7, "HSE06": 2, "PBEsol": 7}, "[0 1 -1]": {"r²SCAN": -3, "HSE06": 2, "PBEsol": -2}}}, "classical_rates_with_an_assumed_prefactor_of_1e13_per_s": {"at_400_°C": {"log10_of_hops_per_s": {"r²SCAN": 9.4, "HSE06": 9.7, "PBEsol": 9.5}, "factor_at_1_GPa_of_pressure": {"r²SCAN": 1.1, "HSE06": 1.1, "PBEsol": 1.1}, "range_of_the_methods_in_decades": 0.3}}}, "agreement_of_the_methods": "Each of the defect's volumes and slopes has 3 methods. Of the 5 that aren't close to zero, they agree on every sign, and their range is a median 12% of the largest size.", "series_in_r²SCAN": {"hydrostatic_pressure": {"volume_change_%": [-1.5, 0.0, 1.5], "pressure_GPa": [1.36, 0.0, -1.27], "lowest_form": {"mean_distance_from_Cu_to_its_4_nearest_P_Å": [2.385, 2.394, 2.402]}, "saddle": {"mean_distance_from_Cu_to_its_4_nearest_Ga_Å": [2.477, 2.488, 2.499]}, "barrier_eV": [0.479, 0.484, 0.488]}, "biaxial_strain_on_(0 0 1)_unless_another_is_named": {"strain_%": [-2.0, -1.0, 0.0, 1.0, 2.0], "stress_GPa": [-3.24, -1.57, 0.0, 1.46, 2.83], "volume_change_per_unit_strain": 1.15, "lowest_form": {"mean_distance_from_Cu_to_its_4_nearest_P_Å": [2.381, 2.387, 2.394, 2.4, 2.407]}, "saddle": {"plane": ["(1 0 0)", "(1 0 0)", null, "(0 0 1)", "(0 0 1)"], "mean_distance_from_Cu_to_its_4_nearest_Ga_Å": [2.475, 2.482, 2.488, 2.498, 2.51]}, "barrier_eV": [0.463, 0.476, 0.484, 0.482, 0.472]}, "uniaxial_stress_along_[1 1 0]_unless_another_is_named": {"strain_%": [-1.0, 0.0, 1.0], "stress_GPa": [-1.52, 0.0, 1.45], "volume_change_per_unit_strain": 0.56, "lowest_form": {"mean_distance_from_Cu_to_its_4_nearest_P_Å": [2.391, 2.394, 2.397]}, "saddle": {"direction": ["[0 1 1]", null, "[0 1 -1]"], "mean_distance_from_Cu_to_its_4_nearest_Ga_Å": [2.49, 2.488, 2.496]}, "barrier_eV": [0.474, 0.484, 0.479]}}, "run_times": ["r²SCAN relaxation and search for lower states of the perfect supercell, in the DFT code (256 atoms): 176 s on 32 vCPUs (AMD EPYC).", "r²SCAN relaxation and search for lower states, in the DFT code (257 atoms): 344 s on 32 vCPUs (AMD EPYC).", "r²SCAN relaxations and searches for lower states under strain of the perfect supercell, in the DFT code, 6 runs (256 atoms): 302 to 649 s each on 32 vCPUs (AMD EPYC).", "r²SCAN relaxations and searches for lower states under strain, in the DFT code (257 atoms): 2,333 s on 32 vCPUs (AMD EPYC).", "r²SCAN saddle search and search for lower states, in the DFT code (257 atoms): 1,083 s on 32 vCPUs (AMD EPYC).", "r²SCAN saddle searches and searches for lower states under strain, in the DFT code (257 atoms): 2,036 s on 32 vCPUs (AMD EPYC).", "HSE06 relaxation and search for lower states of the perfect supercell, in the DFT code (256 atoms): 56 s on one H200.", "HSE06 relaxation and search for lower states, in the DFT code (257 atoms): 76 s on one H200.", "HSE06 saddle search and search for lower states, in the DFT code (257 atoms): 66 s on one H200.", "PBEsol relaxation and search for lower states of the perfect supercell, in the DFT code (256 atoms): 196 s on 16 vCPUs (AMD EPYC).", "PBEsol relaxation and search for lower states, in the DFT code (257 atoms): 362 s on 16 vCPUs (AMD EPYC).", "PBEsol saddle search and search for lower states, in the DFT code (257 atoms): 326 s on 16 vCPUs (AMD EPYC)."]}